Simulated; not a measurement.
{"formula": "Li2NiO2", "space_group": "Immm", "property": "refractive index and optical absorption", "method": {"name": "r²SCAN+U by independent particles, moved to HSE06's gap, without excitons, local fields, phonons or spin–orbit coupling", "program": "dft"}, "notes": ["The onsets share the error of HSE06's gap. In our tests on eight compounds of Cr, Fe, Co or Ni without moments, HSE06's gap was always wider than the measured one, by 0.5 to 2.3 eV, about as much as it lay above plain r²SCAN's.", "Coordinates of k are in the reciprocal axes of the conventional cell.", "The remaining notes are on the crystal's structure and ground state.", "A real form can lie above another if it is made at high pressure or temperature. DFT can also misrank two forms, as r²SCAN puts rutile above anatase, and hcp Co above bcc.", "In a compound of low-spin Fe, Co or Ni without moments, the gap in r²SCAN+U can be too wide as well as too narrow."], "caution": "Some of these results are doubtful; see the notes after them.", "values": {"refractive_index_at_long_wavelengths": 1.94, "electronic_permittivity": 3.75, "refractive_index_at_589_nm": 1.99, "refractive_index_at_589_nm_by_polarisation": {"along a": 2.08, "along b": 1.89, "along c": 1.99}, "birefringence_at_long_wavelengths": 0.171, "birefringence_at_589_nm": 0.187, "abbe_number": 25, "onset_of_direct_absorption_at_1_per_μm_eV": 4.17, "onset_above_band_gap_eV": 0.39, "onset_of_direct_absorption_at_10_per_μm_eV": 4.48, "direct_absorption_at_589_nm_per_μm": 0, "efficiency_of_an_ideal_solar_cell_0.5_μm_thick_by_direct_absorption_percent": 0.0}, "structure": {"cell": {"a": 2.769, "b": 3.738, "c": 8.918}, "sites": [["Li", "4i", 0, 0, 0.2995], ["Ni", "2a", 0, 0, 0], ["O", "4j", 0.5, 0, 0.1423]], "relaxed_in": "r²SCAN+U (U = 2.4 eV on Ni)", "starting_structure": "a measured one from the Crystallography Open Database"}, "ground_state": {"method": "r²SCAN+U", "program": "dft", "energy_above_hull_meV_per_atom": 56, "magnetic_order": "none"}, "notes_on_the_results": {"notes": ["The shift to HSE06's gap, of 1.58 eV, is probably set by d or f levels. It would then be false for the other transitions, and this spectrum far from the real one.", "Every transition is moved up by 1.58 eV, which makes the least direct gap 4.16 eV, as in HSE06. The band gap in HSE06 is 3.78 eV, and without phonons nothing is absorbed between the two.", "The transition across r²SCAN+U's least direct gap, at the zone-boundary point k = (0.5, 0.5, 0.5), is weak: its Kane energy 2|p|²/m is 0.29 eV, as a mean over polarisations (0.86 along a, 0.00 along b and 0.00 along c). The first transition at that point whose mean Kane energy is 1 eV or more lies 2.44 eV higher.", "Some polarisation reaches 1 per μm at 4.16 eV, and at 4.34 eV all of them do, a spread of 0.17 eV. By axis, it is first reached at 4.16 eV along a, 4.34 eV along b and 4.31 eV along c.", "Up to 11 eV, the mean ε₂, smoothed, has peaks of 13 at 6.5 eV, 3.6 at 8.1 eV and 1.6 at 9.9 eV.", "If this gap lies between the filled and the empty d levels of Ni, HSE06 may overstate it, since in pyrite it sets such levels over 1 eV farther apart than GW does (Zhang and Jiang, 2021, Front. Chem. 9, 747972). The onsets would then be too high, and the index too low.", "The remaining notes are on the crystal's structure and ground state.", "The crystal lies 56 meV per atom above another structure of this formula, one from the Materials Project in space group P-3m1."], "on_the_method": {"known_error": "In our test on pyrite, in which so large a shift was set by d levels, this method put the edge of absorption over 1 eV too high."}}, "run_times": {"this_property": ["HSE06 single point with band energies (5 atoms, 243 k-points, bands at 7 k-points): 14 s on 16 vCPUs (AMD EPYC).", "r²SCAN+U single point with independent-particle optics, 2 runs (5 atoms, 972 k-points): 12 s (1 k-point for the optics, 13 empty bands) and 2.6 min (18 empty bands) on 4 vCPUs (AMD EPYC).", "Together these used 15 vCPU-minutes."]}}